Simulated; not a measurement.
{"formula": "ScCoIrGa", "space_group": "F-43m", "property": "magnetic ground state among collinear orders", "method": {"name": "r²SCAN", "program": "dft", "known_error": "On metals of V to Ni other than oxides and halides in our tests, it told rightly whether a magnet has a net moment or is an antiferromagnet in 82 of 96, made strong magnets' net moments 14% too large on average, and gave moments to 13 of 22 that have no magnetic order. Its competing phases and elements may have used any of our builds. Put on one zero, their energies agreed within 0.13 meV per atom in nine of ten, but about one magnetic run in fifty ended in another state."}, "notes": ["The moments are spins alone, and a site's is that within a sphere whose radius is about 0.4 of its atom's shortest bond.", "The values with spin–orbit coupling rest on a further run, with no atom moved and the spins started along c. All the others leave it out.", "r²SCAN puts the magnetic metals Cr, Fe and Co too low in energy beside many of their compounds, so one that has been made can seem unstable, most of all where that element is among its competing phases.", "Plain r²SCAN's moments in the antiferromagnetic metals that we tested were about right where the measured ones are large, but 1 to 2 μB too high where those are about 2 μB or less. Plain r²SCAN also gives moments, small or large, to many metals that have no magnetic order."], "caution": "Some of these results are doubtful; see the notes after them.", "values": {"magnetic_order": "antiferromagnetic", "kind_of_order_is_decided_in_this_method": true, "net_moment_μB_per_formula_unit": 0.0, "site_moments_μB": {"Co": [1.15, -1.15]}, "with_spin_orbit": {"sizes_of_spin_moments_μB": {"Co": 1.16}}, "without_it_on_the_same_k_points": {"sizes_of_spin_moments_μB": {"Co": 1.16}}, "list_of_orders": [{"order": "the ground state's order (spins opposed in 2/3 of the Co–Co pairs at 4.32 Å and 1/3 at 6.11 Å)", "energy_meV_per_magnetic_atom": -48}, {"order": "spins opposed in half of the Co–Co pairs at 4.32 Å and all at 6.11 Å", "energy_meV_per_magnetic_atom": -38}, {"order": "spins opposed in 2/3 of the Co–Co pairs at 4.32 Å and none at 6.11 Å", "energy_meV_per_magnetic_atom": -35}, {"order": "parallel spins (0.8 μB on Co)", "energy_meV_per_magnetic_atom": 0}]}, "structure": {"cell": {"a": 6.126}, "sites": [["Sc", "4a", 0, 0, 0], ["Co", "4c", 0.25, 0.25, 0.25], ["Ir", "4d", 0.75, 0.75, 0.75], ["Ga", "4b", 0.5, 0.5, 0.5]], "relaxed_in": "r²SCAN", "starting_structure": "a calculated one from the Open Quantum Materials Database"}, "ground_state": {"method": "r²SCAN", "program": "dft", "energy_above_hull_meV_per_atom": 84}, "notes_on_the_results": {"notes": ["By their coarse meshes of k-points, the list's energies can be several meV off.", "Spins are opposed in 2/3 of the Co–Co pairs at 4.33 Å and in 1/3 at 6.13 Å.", "This is the lowest state found from five collinear starts. The list's distances and energies, per Co, are from rougher runs with fewer k-points, on the structure relaxed from parallel spins. With the two compared states relaxed and with the full k-points, this state lies 50 meV per Co below parallel spins. The list leaves out the state without moments, which lies at +15.2.", "In its magnetic order, a distortion strains the crystal by up to 0.8%, which is averaged out in the structure that is given."]}}